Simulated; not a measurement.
{"formula": "Tl2CeYS4", "space_group": "P2/m", "property": "effective masses", "method": {"name": "r²SCAN+rVV10 without spin–orbit coupling or phonons, as the bare bands' conductivity masses, averaged over each edge's carriers at 300 K", "program": "The DFT code and BoltzTraP2 26.3.1"}, "notes": ["A carrier's mass is the harmonic mean over directions.", "The distance to the next band is the least at one k-point, among the states within 0.1 eV of the edge.", "A density-of-states mass is that of one band with both spins which would hold as many carriers.", "Spin–orbit coupling on its heavy atoms can change the masses markedly.", "The moments are held in their order, which a real crystal may have lost at 300 K. Another order, even of nearly the same energy, can halve or double a heavy mass.", "Values are capped at 50 mₑ. A heavier mass is only rough, and the interpolation's noise can make it far too light.", "Coordinates of k are in the reciprocal axes of the conventional cell.", "The remaining notes are on the crystal's structure and ground state.", "r²SCAN leaves the 4f electron of trivalent Ce at the Fermi level, which can make an insulator a metal. A partly filled 4f shell has several states in r²SCAN, and a calculation can end in one that is up to 0.1 eV per atom above the lowest.", "With spin–orbit coupling a gap in r²SCAN+rVV10 is usually too narrow, so it needn't be nearer the real one than the gap without.", "r²SCAN+rVV10 can choose the wrong magnetic order, or give one to a crystal that really has none."], "caution": "Some of these results are doubtful; see the notes after them.", "structure": {"cell": {"a": 7.099, "b": 4.091, "c": 7.785, "beta": 107.59}, "sites": [["Tl", "1a", 0, 0, 0], ["Tl", "1e", 0.5, 0.5, 0], ["Ce", "1f", 0, 0.5, 0.5], ["Y", "1g", 0.5, 0, 0.5], ["S", "2m", 0.2443, 0, 0.7049], ["S", "2n", 0.2748, 0.5, 0.2986]], "relaxed_in": "r²SCAN+rVV10", "starting_structure": "a calculated one from the Alexandria database"}, "values": {"electron_mass_mₑ": 3.9, "electron_masses_by_direction_mₑ": {"at 2° from c": 2.9, "along b": 3.8, "at 2° from the normal to the bc plane": 6.3}, "electron_density_of_states_mass_mₑ": 4.9, "effective_density_of_conduction_states_at_300_K_per_cm3": 2.8e+20, "conduction_bottom_at": "zone-boundary point k = (0, 0.5, 0.5)", "distance_to_the_next_conduction_band_of_its_spin_eV": 0.0, "distance_to_the_conduction_bottom_of_the_other_spin_eV": 0.07, "hole_mass_mₑ": 44, "hole_masses_by_direction_mₑ": {"along b": 19, "at 2° from the normal to the ab plane": "over 50", "at 2° from a": "over 50"}, "hole_density_of_states_mass_mₑ": 12, "effective_density_of_valence_states_at_300_K_per_cm3": 1e+21, "valence_top_at": "zone-boundary point k = (0.5, 0.5, 0)", "distance_to_the_next_valence_band_of_its_spin_eV": 0.99, "distance_to_the_valence_top_of_the_other_spin_eV": 1.02}, "ground_state": {"method": "r²SCAN+rVV10", "program": "dft", "energy_above_hull_meV_per_atom": 6, "magnetic_order": "ferromagnetic", "kind_of_order_is_decided_in_this_method": false}, "notes_on_the_results": {"notes": ["Holes, whose edge lies at the zone-boundary point k = (0.5, 0.5, 0): 19.0 mₑ along b, 84 at 2° from the normal to the ab plane and 250 at 2° from a, with a harmonic mean of 43.7. Their density-of-states mass, that of one band with both spins which would hold as many carriers as all their valleys do, is 11.9 mₑ. At the edge's own wavevector, the next band of its spin lies 1.54 eV lower. Among the states within 0.1 eV of the edge, that vertical distance falls to about 0.99 eV. The other spin's edge lies about 1.02 eV lower.", "HSE06 puts the conduction bottom at zone-boundary point k = (0.5, 0.5, −0.5), so the electrons' masses may differ from these.", "HSE06 puts the valence top at zone-boundary point k = (0, 0, 0.5), so the holes' masses may differ from these.", "The gap of these bands, 0.80 eV, is well under HSE06's, 2.24, so their edges may be other states than the real ones, or have other shapes.", "The conduction band may be cerium's 4f, which r²SCAN misplaces.", "The remaining notes are on the crystal's structure and ground state.", "The magnetic order is undecided, since the states that were compared may fill their orbitals differently.", "Beside the open 4f shell of trivalent Ce, the gap in r²SCAN+rVV10 usually opens at the 4f levels, and one of this size was typically a third of HSE06's in our tests."], "on_the_method": {"known_error": "We have no test on magnets or on bands as narrow as its electrons' and holes', whose masses depend strongly on the functional, and whose real carriers often hop as small polarons."}}, "run_times": {"this_property": ["r²SCAN+rVV10 single point with band energies, 5 runs (8 atoms, 168 k-points, spin-polarised): from 50 s (bands at 75 k-points) to 87 s (bands at 320 k-points) on 16 vCPUs (Intel Xeon), summing to 5.6 min.", "BoltzTraP2, band interpolation and Boltzmann transport (8 atoms, 11 bands, 596 irreducible k-points): 6 s on 4 vCPUs (AMD EPYC).", "Together these used 89 vCPU-minutes."]}}